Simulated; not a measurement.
{"formula": "Ca4Al6O13", "space_group": "I-43m", "property": "second-order optical susceptibility", "method": {"name": "r²SCAN perturbation theory to third order, for the electrons at low frequency with the ions held", "program": "The DFT code for the response and 0.2.0 for the crystal's structure, with our own scripts for the figures over directions", "known_error": "In our tests on 17 crystals with gaps over 1.5 eV in r²SCAN, a main entry was typically 15% from the one measured with infrared light and at worst 3 times it, in NaNO₂, and small entries were far rougher."}, "notes": ["The response has local fields but no excitons, and keeps r²SCAN's own gap, which is about 4.5 eV on its k-mesh, though a mesh can miss the band edges.", "d is half of χ⁽²⁾, in Voigt's notation with x, y and z along a, b and c. Symmetry, and Kleinman's at low frequency, gives the entries that aren't listed, and all change sign in the inverted crystal.", "A powder's d is Kurtz and Perry's root mean square over orientations, which ignores phase matching. The largest d is a size, without its sign.", "Miller's ratio is the powder's d over the cube of the mean linear susceptibility.", "A direction in square brackets is a lattice vector's.", "The remaining notes are on the crystal's structure and ground state.", "The gap in r²SCAN is typically 20 to 30% too narrow, by our tests."], "caution": "The crystal's structure or ground state is in some doubt; see the notes after the results.", "values": {"powder_d_pm_per_V": 0.18, "largest_d_with_pump_and_harmonic_polarised_alike_pm_per_V": 0.25, "light_polarised_for_that_d": "along [111]", "d_pm_per_V": {"d14": -0.21}, "refractive_index": 1.616, "miller_ratio_pm_per_V": 0.043}, "structure": {"cell": {"a": 8.794}, "sites": [["Ca", "8c", 0.1538, 0.1538, 0.1538], ["Al", "12d", 0.25, 0.5, 0], ["O", "2a", 0, 0, 0], ["O", "24g", 0.1396, 0.1396, 0.41]], "relaxed_in": "r²SCAN", "starting_structure": "a calculated one from the Materials Project"}, "ground_state": {"method": "r²SCAN", "program": "dft", "energy_above_hull_meV_per_atom": 38, "magnetic_order": "none"}, "notes_on_the_results": {"notes": ["The structure was relaxed with older ones.", "The remaining notes are on the crystal's structure and ground state.", "Learned potentials relaxed some other structures of this formula and put them higher, and DFT didn't calculate them, so one may still be lower."]}, "run_times": {"this_property": ["r²SCAN DFPT Raman tensors and χ⁽²⁾ with their ground state (23 atoms, 2×2×2 k-mesh, further k-points of its own for the field's response): 41 s on 16 vCPUs (Intel Xeon)."]}}